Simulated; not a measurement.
{"formula": "VCrCoIr", "space_group": "Pmmm", "property": "electric field gradients and quadrupole couplings", "method": {"name": "r²SCAN", "program": "dft", "known_error": "These runs use the DFT code's usual PAW data, as the ground state did."}, "notes": ["The gradients are for atoms at rest. Vzz is the tensor's principal value of largest size. A coupling is the size of eQVzz/h, for the isotope's tabulated quadrupole moment Q (Stone, IAEA, INDC(NDS)-0833, 2021).", "Spin–orbit coupling is left out, which can move the gradients at and beside Ir. In our tests it moved some heavy elements' by next to nothing, and Bi's in Bi₂Se₃ by over half.", "The gradients are those of the magnetic state, whose order, uneven filling of the orbitals or slight distortion can give a site a gradient or an asymmetry that the structure's symmetry forbids. Where it makes a site's atoms differ, the largest is given. An NQR line leaves out the hyperfine field of that order, which would split it.", "The remaining notes are on the crystal's structure and ground state.", "r²SCAN puts the magnetic metals Cr, Fe and Co too low in energy beside many of their compounds, so one that has been made can seem unstable, most of all where that element is among its competing phases.", "r²SCAN can give a metal moments that are too large, or that the real one lacks, and can choose the wrong order."], "caution": "Some of these results are doubtful; see the notes after them.", "values": {"sites": {"V": {"Vzz_1e21_V_per_m2": -1.49, "asymmetry": 0.65, "isotope": "51V", "quadrupole_coupling_size_MHz": 1.88, "highest_NQR_line_MHz": 0.385}, "Cr": {"Vzz_1e21_V_per_m2": -2.22, "asymmetry": 0.93, "isotope": "53Cr", "quadrupole_coupling_size_MHz": 8.04, "highest_NQR_line_MHz": 4.57}, "Co": {"Vzz_1e21_V_per_m2": 4.52, "asymmetry": 0.01, "isotope": "59Co", "quadrupole_coupling_size_MHz": 45.9, "highest_NQR_line_MHz": 9.83}, "Ir": {"Vzz_1e21_V_per_m2": -9.14, "asymmetry": 0.38, "Vzz_axis": "along b", "isotope": "191Ir", "quadrupole_coupling_size_MHz": 180, "highest_NQR_line_MHz": 92.3}}}, "structure": {"cell": {"a": 3.419, "b": 3.979, "c": 3.79}, "sites": [["V", "1a", 0, 0, 0], ["Cr", "1g", 0, 0.5, 0.5], ["Co", "1f", 0.5, 0.5, 0], ["Ir", "1d", 0.5, 0, 0.5]], "relaxed_in": "r²SCAN", "starting_structure": "a calculated one from the Alexandria database"}, "ground_state": {"method": "r²SCAN", "program": "dft", "energy_above_hull_meV_per_atom": 128, "magnetic_order": "antiferromagnetic"}, "notes_on_the_results": {"notes": ["By Löwdin's projections in the DFT code, Ir's d orbitals hold 7.98 electrons, and dxy + dx²−y² − (dxz + dyz)/2 − dz² is +0.01, with z along the axis of Vzz. These counts move charge from anions to cations, so they compare only between sites with like neighbours, and to about 0.03 electron. A positive imbalance makes Vzz more positive, but uneven p orbitals, which aren't counted, often outweigh it.", "The gradient at Ir is less sure than the known error says.", "At V, Cr and Co, a coarser mesh of k-points may change the gradient by up to a quarter, or by 0.04 × 10²¹ V/m² where it is small.", "Where the asymmetry is near 1, Vzz's sign and axis say little."]}, "run_times": {"this_property": ["r²SCAN single point with electric field gradients (8 atoms, 3,808 k-points, spin-polarised): 3.3 min on 16 vCPUs (Intel Xeon).", "r²SCAN single point with electric field gradients on a coarser k-mesh as a check (8 atoms, 1,820 k-points, spin-polarised): 1.7 min on 16 vCPUs (Intel Xeon).", "r²SCAN single point (8 atoms, 880 k-points, spin-polarised): 25 s on 16 vCPUs (AMD EPYC).", "Together these used 87 vCPU-minutes."]}}